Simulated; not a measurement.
{"step": "chain-C6* → 2 CCC*", "abbreviations": {"chain-C6": "a chain of bare carbon atoms, C6"}, "face": "CoAl(110)", "about": "Part of a survey of atoms and small clusters of C, B, Si and P, some with N or O, which a precursor or co-reactant might leave in the thermal atomic layer deposition of CoAl on itself. The slab was cut from the crystal at rev-vdW-DF2's lattice (a = 2.839 Å), and is 6.2 Å thick, with its lowest 50% of atoms held and Al and Co outermost. It's the face that NiAl and RhAl have lowest in rev-vdW-DF2, and its surface energy is 5% above that of CoAl's own lowest, (210), at the middle of the film's range of chemical potentials. In rev-vdW-DF2's tests of this slab with Cl, CO and an adatom, a finer k-mesh than the energies' moved an energy of adsorption by up to 0.02 eV (0.8%), a wider cell (where the site was the same) by 0.006 eV (0.3%), and more held layers by 0.04 eV (1.9%), where the percentages are of those energies' mean size. The clean slab has no moment in rev-vdW-DF2, but r²SCAN+rVV10 has a magnetic state that is 41 meV an atom lower, which isn't used.", "method": "Plane-wave PAW DFT in our DFT code. rev-vdW-DF2 made the structures and vibrations, from starts that learned potentials proposed, and r²SCAN+rVV10, optB88-vdW and RPBE are single points on those structures. optB88-vdW is close kin to rev-vdW-DF2, so their agreement shows little, and RPBE has no dispersion, so it binds large fragments too weakly. A star marks what is adsorbed. Each fragment is alone in its cell on a clean face, where a film that grows is crowded and rough. Energies are electronic, with no zero-point energy unless they say so. The slab is Al32Co32, with its lowest 32 atoms held, in a cell of 0.91 nm² by 22.5 Å, with a dipole correction. Its k-mesh is 2×2 shifted for structures and 3×3 shifted for energies, which are extrapolated from a Gaussian smearing of 0.2 eV. Each energy had a search for lower electronic states. rev-vdW-DF2's also tested for a magnet, and the other methods have spin only where it found one. Wavenumbers are with the slab held still, so by the reduced mass the stretch of a bond to one of its atoms is too low, by up to about half where that atom is much the lighter. Reactants and products are each at their lowest found, and apart, from runs that aren't among those timed here. Atoms count as bonded within 1.22 times the sum of their covalent radii plus 0.1 Å, and hollows of different stacking aren't told apart.", "search": "The learned potential PET-MAD began 18 scans and 40 guesses with the bonds half made, and refined the lowest, which it also tried at 24 other places. Another learned potential climbed from 32 copies of the lowest tops. DFT tried 3 of the lowest paths, and a lower one may exist. Moves between sites and conformers are taken to be faster than the step. One calculator jumped between all these structures, which is the likely cause of any warning on its trajectory's energy.", "known_errors": ["Against 15 barriers of small molecules on Ru, Rh, Ir and NiAl, derived from measurements (three are those of functionals that match molecular beams, one of them RPBE), the mean absolute error was 0.41 eV (46% of the mean size) in rev-vdW-DF2, 0.50 (55%) in r²SCAN+rVV10, 0.35 (39%) in optB88-vdW and 0.16 (18%) in RPBE. On average rev-vdW-DF2 put the 7 from the gas 0.56 eV (77%) too low, the 5 splittings on the surface 0.29 eV (31%) too low and the 3 recombinations 0.28 eV (22%) too high. In rev-vdW-DF2, 29 differences between them of over 0.2 eV (0.87 on average) were 58% off, and 86% had the right sign. So rev-vdW-DF2 missed our pass mark (0.2 eV and 25%, with differences under 50% off and 85% right in sign). RPBE met it. Trends between faces are barely tested. No measured case had a halogen, a precursor or a large ligand, or was on Mo or a silicide.", "No measured case had B, Si, P, a bare cluster or a C–C scission, and the error in an energy of formation grows with each atom.", "A random 162 steps were searched again on PET-MAD alone, about three times as hard and from another seed. In rev-vdW-DF2 its top was over 0.1 eV lower (about 14% of a typical barrier) in 24, and that much higher in 11. Only 10 of the lower ones were converged saddles that lead to the products, and those were at most 0.5 eV lower.", "As a test of the program alone, VASP made r²SCAN+rVV10 single points on the same structures for 1099 steps of smaller fragments without spin. Its barriers differed from our DFT code's by a mean 0.004 eV (0.6% of their mean size), and by at most 0.03."], "outcome": "The top is a saddle that was converged on DFT's forces, with a negative curvature along its mode. DFT relaxations from its two sides gave the structures before and after it. Those could stop at 0.05 eV/Å, so either may be a shelf and no true minimum.", "top_above_the_reactants_eV": {"rev-vdW-DF2": 1.65, "r²SCAN+rVV10": 1.57, "optB88-vdW": 1.79, "RPBE": 1.79, "range": "0.22 eV, 13% of their mean size (0.22 eV without RPBE)"}, "reaction_energy_eV": {"rev-vdW-DF2": 0.08, "r²SCAN+rVV10": -0.16, "optB88-vdW": 0.19, "RPBE": 0.22, "range": "0.38 eV, 234% of their mean size (0.35 eV without RPBE)", "signs": "differ"}, "rates": {"about": "By transition-state theory, at kT/h over the highest in free energy of the top and the two sides, with no tunnelling, diffusion or count of equivalent paths. Where two fragments meet, a constant is per site, and is to be multiplied by both coverages. The adsorbate's atoms vibrate harmonically on a rigid slab, with imaginary modes and those under 50 cm⁻¹ raised to that, which understates the entropy of what is loosely bound.", "°C": [200, 300, 400], "forward": {"rev-vdW-DF2_zero_point_change_to_the_top_eV": -0.06, "rev-vdW-DF2_prefactor_over_the_top_at_300_°C_per_s": "7.1e+11", "log10_rate_constant_per_s": {"rev-vdW-DF2": [-5.0, -2.1, 0.0], "r²SCAN+rVV10": [-4.2, -1.4, 0.5], "optB88-vdW": [-6.6, -3.4, -1.1], "RPBE": [-6.5, -3.3, -1.1], "range": [2.4, 2.0, 1.6], "range_without_RPBE": [2.4, 2.0, 1.6]}}, "backward": {"rev-vdW-DF2_zero_point_change_to_the_top_eV": -0.02, "rev-vdW-DF2_prefactor_over_the_top_at_300_°C_per_s": "7.9e+12", "log10_rate_constant_per_s": {"rev-vdW-DF2": [-3.6, -0.7, 1.3], "r²SCAN+rVV10": [-5.4, -2.2, 0.1], "optB88-vdW": [-3.9, -1.0, 1.1], "RPBE": [-3.5, -0.6, 1.4], "range": [1.9, 1.6, 1.3], "range_without_RPBE": [1.8, 1.5, 1.2]}}}, "in_rev-vdW-DF2": {"apart": {"chain-C6*": "C to 2 Al and 2 Co (×2); C to 1 Co (×2)", "CCC*": "C to 1 Al and 2 Co (×2); C to 1 Co"}, "along_the_path": {"before": {"eV_against_the_top_on_the_structures_mesh": -1.2, "parting_C3–C4_Å": 1.38, "bonded": "C to 1 Al and 2 Co (×2); C to 1 Co; C to 1 Al and 1 Co (×3)"}, "top": {"eV_against_the_top_on_the_structures_mesh": 0.0, "parting_C3–C4_Å": 2.06, "bonded": "C to 1 Al and 2 Co (×3); C to 1 Co; C to 2 Al and 1 Co; C to 1 Al and 1 Co"}, "after": {"eV_against_the_top_on_the_structures_mesh": -0.59, "parting_C3–C4_Å": 3.02, "bonded": "C to 1 Al and 2 Co (×3); C to 1 Co; C to 2 Al and 2 Co; C to 1 Al and 1 Co"}}, "at_the_top": {"bonds_to_the_slab_Å": {"C1–Co(s)": [1.87, 2.02], "C1–Al(s)": [2.23], "C2–Co(s)": [1.98], "C3–Co(s)": [1.97, 2.07], "C3–Al(s)": [2.11], "C4–Co(s)": [1.82], "C4–Al(s)": [2.19, 2.36], "C5–Al(s)": [2.12], "C5–Co(s)": [2.25], "C6–Co(s)": [1.82, 1.97], "C6–Al(s)": [2.18]}, "own_bonds_Å": {"C1–C2": 1.34, "C2–C3": 1.36, "C4–C5": 1.35, "C5–C6": 1.36}, "bader_charge_e": -3.25, "bader_charges_e": {"C1": -0.7, "C2": -0.3, "C3": -0.66, "C4": -0.56, "C5": -0.47, "C6": -0.57}, "work_function_eV": {"clean": 5.0, "with_it": 5.06}, "d_band_centre_of_the_bonded_atoms_when_clean_eV": -0.72, "moment_of_the_cell_μB": 0.92, "largest_move_of_a_slab_atom_Å": 0.34, "wavenumbers_cm-1": "388i 163 190 281 300 310 345 357 413 460 484 509 526 539 1121 1151 1445 1500", "structure_Å": "C1 0.00 0.00 1.20; C2 0.78 1.02 1.62; C3 1.58 2.03 1.21; C4 1.00 4.00 1.35; C5 -0.26 4.45 1.53; C6 -1.57 4.31 1.18; Al(s) 1.48 -1.18 0.03; Co(s) -0.98 -1.00 -0.03; Co(s) 0.45 1.24 -0.33; Al(s) 3.13 1.15 0.07; Co(s) 2.20 3.51 0.07; Al(s) -0.27 3.44 -0.34; Al(s) 1.41 5.87 -0.03; Co(s) -1.12 5.77 -0.07; Co(s) -2.67 3.61 -0.08"}}, "doubts": ["Some of these results are doubtful; see the notes after them."], "notes_on_the_results": {"doubts": ["CCC* has a moment, but r²SCAN+rVV10 would make the whole slab a magnet. So that method ran without spin, and its energy includes rev-vdW-DF2's change with spin, of -0.00 eV.", "CCC* had the program's warning on its electronic state: unconfirmed state.", "The top has a moment, but r²SCAN+rVV10 would make the whole slab a magnet. So that method ran without spin, and its energy includes rev-vdW-DF2's change with spin, of -0.01 eV."]}, "run_times": ["a search for a fragment's poses with the learned potential PET-MAD (70 atoms): 521 s on 16 vCPUs (Intel Xeon).", "a search for a step's saddles with the learned potential PET-MAD (70 atoms): 284 s on 16 vCPUs (Intel Xeon).", "rev-vdW-DF2 search for a saddle and its ends in our DFT code, with the learned potential PET-MAD choosing the steps, 2 runs (70 atoms): 259 to 541 s each on 16 vCPUs (AMD EPYC, Intel Xeon).", "rev-vdW-DF2 relaxation of a slab in our DFT code (64 atoms): 17 s on 16 vCPUs (AMD EPYC).", "rev-vdW-DF2 single point on a slab in our DFT code, with a search for lower electronic states, 4 runs (64 to 70 atoms): 11 to 1,151 s each on 16 vCPUs (AMD EPYC, Intel Xeon).", "r²SCAN+rVV10 single point on a slab in our DFT code, with a search for lower electronic states, 2 runs (64 to 70 atoms): 62 to 145 s each on 16 vCPUs (AMD EPYC, Intel Xeon).", "optB88-vdW single point on a slab in our DFT code, with a search for lower electronic states, 2 runs (64 to 70 atoms): 23 to 519 s each on 16 vCPUs (AMD EPYC, Intel Xeon).", "RPBE single point on a slab in our DFT code, with a search for lower electronic states, 2 runs (64 to 70 atoms): 15 to 853 s each on 16 vCPUs (AMD EPYC, Intel Xeon).", "searches for saddles and their ends with a learned potential, and not DFT (70 atoms): 7 s on one shared H100.", "rev-vdW-DF2 force constants of an adsorbate by finite differences in our DFT code (70 atoms): 367 s on 16 vCPUs (AMD EPYC)."]}